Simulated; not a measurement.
{"step": "Si2Cl6* → 2 SiCl3*", "covered_by": "iPr-amd*, 2 in the cell, or 1.3 a nm²", "abbreviations": {"iPr-amd": "N,N'-diisopropylacetamidinate, C8H17N2"}, "face": "CoSi₂(111)", "about": "Part of a network of reactions for the thermal atomic layer deposition of CoSi2 on itself. The slab was cut from the crystal at rev-vdW-DF2's lattice (a = 5.349 Å), and is 10.7 Å thick, with its lowest 50% of atoms held and Si outermost. In rev-vdW-DF2 it had the lowest surface energy of 18 endings of 9 low-index faces that aren't polar, each in its smallest cell, at chemical potentials midway between those of the film's equilibria with its two neighbouring solids. In rev-vdW-DF2's tests of this slab with Cl, CO and an adatom, a finer k-mesh than the energies' moved an energy of adsorption by up to 0.02 eV (1.6%), a wider cell (where the site was the same) by 0.01 eV (1.2%), and more held layers by 0.09 eV (7.5%), where the percentages are of those energies' mean size.", "method": "Plane-wave PAW DFT in our DFT code. rev-vdW-DF2 made the structures and vibrations, from starts that learned potentials proposed, and r²SCAN+rVV10, optB88-vdW and RPBE are single points on those structures. optB88-vdW is close kin to rev-vdW-DF2, so their agreement shows little. RPBE has no dispersion, so it binds large fragments too weakly, to the slab and to each other. A star marks what is adsorbed. Energies are electronic, with no zero-point energy unless they say so. PET-MAD ran with D3 dispersion. The slab is Co48Si96, with its lowest 72 atoms held, in a cell of 1.49 nm² by 32.5 Å, with a dipole correction. Its k-mesh is 2×2 shifted for structures and 3×3 shifted for energies, which are extrapolated from a Gaussian smearing of 0.2 eV. Each energy had a search for lower electronic states. rev-vdW-DF2's also tested for a magnet, and the other methods have spin only where it found one. In a bond or a structure the slab's atoms are marked (s) and the layer's (l), and z is from the slab's highest atom under the layer alone. Atoms count as bonded within 1.22 times the sum of their covalent radii plus 0.1 Å, and hollows of different stacking aren't told apart. Wavenumbers are with the slab held still, so by the reduced mass the stretch of a bond to one of its atoms is too low, by up to about half where that atom is much the lighter. The layer is held still too, so the stretch of a heavy atom's bond to one of its light atoms can be several times too low. The layer's copies are spectators, and whatever the equation names is added to them. Every structure has that same count, which stay whole on the slab but are arranged anew, and its energy is taken against the layer alone, as its own search arranged it, which needn't be the lowest way. What is added can squeeze the spectators into the rest of a small cell, which can cost more than on a wide face at this coverage. Only a metal atom that is added, bare or in a complex, may bond to spectators, and not if one of its ligands is their like. Any other bond to one counts as another species, and so as another step. Whether such a layer would form, or last at a process's temperature, isn't tested here. Each reactant and product is at its lowest found, in a cell of its own with the whole layer. But Si2Cl6* was sought by landing the free molecule, so a lower form may lie behind a barrier. A path may pass through such a form, and the values still count from the given one.", "the_layer_alone_in_rev-vdW-DF2": {"copies_by_their_bonds": {"N to 1 Co; N to 1 Si": 2}}, "search": "The learned potential PET-MAD began 36 scans and 80 guesses with the bonds half made, and refined the lowest. DFT tried 4 of its lowest paths, and a lower one may exist. Moves between sites, of the spectators too, are taken to be faster than the step.", "known_errors": ["Against 15 barriers of small molecules on Ru, Rh, Ir and NiAl, derived from measurements (three are those of functionals that match molecular beams, one of them RPBE), the mean absolute error was 0.41 eV (46% of the mean size) in rev-vdW-DF2, 0.50 (55%) in r²SCAN+rVV10, 0.35 (39%) in optB88-vdW and 0.16 (18%) in RPBE. On average rev-vdW-DF2 put the 7 from the gas 0.56 eV (77%) too low, the 5 splittings on the surface 0.29 eV (31%) too low and the 3 recombinations 0.28 eV (22%) too high. In rev-vdW-DF2, 29 differences between them of over 0.2 eV (0.87 on average) were 58% off, and 86% had the right sign. So rev-vdW-DF2 missed our pass mark (0.2 eV and 25%, with differences under 50% off and 85% right in sign). RPBE met it. Trends between faces are barely tested. No measured case had a halogen, a precursor or a large ligand, or was on Mo or a silicide.", "That check is of clean faces. Among spectators only two values were checked, water's binding among O on Ru and CO's barrier to burning among O on Rh (with 0.44 of a layer, against the measured 0.5), and the mean absolute error was 0.18 eV (20% of the mean size) in rev-vdW-DF2, 0.33 (37%) in r²SCAN+rVV10, 0.18 (21%) in optB88-vdW and 0.27 (30%) in RPBE. These are too few for a pass.", "A lower arrangement may exist. A fragment that is no step's reactant has seldom had such a start.", "Of 161 random states and tops on covered faces, a search twice as long from another seed found one lower by over 0.1 eV for 29 (18%), by 1.12 eV at most, and only a higher one for 25. It found one for 1 of the 2 that had none.", "In 14 random cases with no spin in the narrower cells, VASP's r²SCAN+rVV10 gave the saddles' heights over their two ends within 0.008 eV of this program's on average (1.0% of their mean size), and 0.04 eV at worst."], "outcome": "On the lowest proposed path DFT couldn't converge this step's saddle, so the barrier is only an estimate, which may be too high or too low. The top is no stationary point: DFT relaxed it with its reacting coordinates held where PET-MAD's path was highest, and with springs on any other bond within the adsorbate that was about to part. Its distances from the slab were held too, as a first relaxation slid away from that point or was otherwise unsound. ", "in_rev-vdW-DF2": {"apart": {"Si2Cl6*": "it lies clear of the slab"}, "at_the_top": {"bonds_to_the_slab_Å": "none, and the nearest contact is 3.34 Å", "own_bonds_Å": {"Cl1–Si2": 2.1, "Si2–Cl3": 2.1, "Si2–Cl4": 2.11, "Si5–Cl6": 2.1, "Si5–Cl7": 2.08, "Si5–Cl8": 2.09}, "bader_charge_e": -0.52, "bader_charges_e": {"Cl1": -0.74, "Si2": 1.91, "Cl3": -0.73, "Cl4": -0.73, "Si5": 1.96, "Cl6": -0.73, "Cl7": -0.72, "Cl8": -0.72}, "work_function_eV": {"the_layer_alone": 3.42, "with_it": 4.18}, "wavenumbers_cm-1": "82i 38i 3i 36 41 51 69 70 76 83 89 112 117 161 165 181 201 217 358 382 463 494 512 517", "to_the_nearest_spectators_Å": ["Cl6–H(l) 2.56", "Cl8–H(l) 2.61"], "structure_Å": "Cl1 0.00 0.00 5.47; Si2 -0.50 0.71 3.55; Cl3 1.41 1.08 2.76; Cl4 -1.52 -0.97 2.81; Si5 -1.81 3.24 4.74; Cl6 -2.12 4.42 3.03; Cl7 -3.59 2.96 5.77; Cl8 -0.57 4.26 6.07; H(l) -3.93 5.87 4.10; H(l) 0.82 4.78 3.92"}}, "notes": ["Some of the clean face's values are from a cell of another width.", "The clean face's top is no saddle.", "The two faces' tops are bound in unlike ways, so their difference includes a change of path.", "In RPBE the reactant lies above the free molecule at this structure, so barriers and rates from that state mean little there."], "run_times": ["a search for a fragment's layers with the learned potential PET-MAD (279 atoms): 5,493 s on 16 vCPUs (AMD EPYC).", "anneals by molecular dynamics, and relaxations with a learned potential, and not DFT (198 atoms): 154 s on one shared H100.", "relaxations with a learned potential, and not DFT (198 atoms): 2 s on one shared H100.", "rev-vdW-DF2 relaxation of a slab in our DFT code, 4 runs (198 atoms): 214 to 551 s each on 16 vCPUs (AMD EPYC).", "rev-vdW-DF2 single point on a slab in our DFT code, with a search for lower electronic states, 2 runs (198 atoms): 123 to 1,160 s each on 16 vCPUs (AMD EPYC, Intel Xeon).", "a search for a fragment's poses with the learned potential PET-MAD (152 atoms): 1,192 s on 16 vCPUs (Intel Xeon).", "a search for a step's saddles with the learned potential PET-MAD, 2 runs (152 to 206 atoms): 6,451 to 12,232 s each on 16 vCPUs (AMD EPYC, Intel Xeon).", "a search for a fragment's poses among spectators with the learned potential PET-MAD (206 atoms): 936 s on 16 vCPUs (AMD EPYC).", "rev-vdW-DF2 search for a saddle and its ends in our DFT code, with the learned potential PET-MAD choosing the steps (206 atoms): 10,490 s on 16 vCPUs (AMD EPYC).", "r²SCAN+rVV10 single point on a slab in our DFT code, with a search for lower electronic states (198 atoms): 424 s on 16 vCPUs (AMD EPYC).", "optB88-vdW single point on a slab in our DFT code, with a search for lower electronic states (198 atoms): 116 s on 16 vCPUs (AMD EPYC).", "RPBE single point on a slab in our DFT code, with a search for lower electronic states (198 atoms): 100 s on 16 vCPUs (AMD EPYC).", "rev-vdW-DF2 relaxation of a held top in our DFT code, with the learned potential PET-MAD choosing the steps (206 atoms): 250 s on 16 vCPUs (Intel Xeon).", "rev-vdW-DF2 single point on a slab in our DFT code, with a search for lower electronic states (206 atoms): 1,587 s on 32 vCPUs (AMD EPYC).", "r²SCAN+rVV10 single point on a slab in our DFT code, with a search for lower electronic states (206 atoms): 289 s on 32 vCPUs (AMD EPYC).", "optB88-vdW single point on a slab in our DFT code, with a search for lower electronic states (206 atoms): 220 s on 32 vCPUs (Intel Xeon).", "RPBE single point on a slab in our DFT code, with a search for lower electronic states (206 atoms): 85 s on 32 vCPUs (Intel Xeon).", "rev-vdW-DF2 force constants of an adsorbate by finite differences in our DFT code, 2 runs (206 atoms): 712 to 2,690 s each on 16 vCPUs (AMD EPYC, Intel Xeon)."]}